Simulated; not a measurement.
{"formula": "Au6Zn5Ga", "space_group": "Cmmm", "property": "relaxed structure and formation energy", "method": {"name": "r²SCAN", "program": "dft", "known_error": "On alloys and other crystals with few anions or none in our tests, it missed measured formation enthalpies by 0.05 eV per atom and volumes by 1.5% on average. Its competing phases and elements may have used any of our builds. Put on one zero, their energies agreed within 0.13 meV per atom in nine of ten, but about one magnetic run in fifty ended in another state."}, "notes": ["The values with spin–orbit coupling rest on a further run, with no atom moved. All the others leave it out.", "The hull is built from a list of measured and predicted phases of these elements, in the same method. Most of those were relaxed by a learned potential and then loosely by DFT, which in a few left the potential's cell as it was.", "In our tests the cohesive energies of 22 transition metals missed by 0.4 eV per atom on average, and a compound carries its elements' errors in proportion.", "The states at the Fermi level are averaged over about 0.1 eV.", "A label such as Au1 counts that element's sites, in the structure's order.", "The formation energy is relative to fcc Au, hcp Zn and α-Ga.", "Our list of phases has no other structure of this formula, so none was compared."], "values": {"formation_energy_eV_per_atom": -0.186, "energy_above_hull_meV_per_atom": 44, "cohesive_energy_eV_per_atom": 2.75, "band_gap_eV": 0.0, "states_at_fermi_level_per_eV_per_atom": 0.23, "unenhanced_sommerfeld_coefficient_mJ_per_K2_per_mol_of_atoms": 0.55, "density_g_per_cm3": 13.84, "volume_Å3_per_atom": 15.78, "magnetic_order": "none", "formation_energy_with_spin_orbit_eV_per_atom": -0.192, "band_gap_with_spin_orbit_eV": 0.0, "states_at_fermi_level_with_spin_orbit_per_eV_per_atom": 0.24, "dimensions_of_bonding": 3, "is_polar": false, "nearest_neighbours_Å": {"Au–Zn": 2.71, "Au–Ga": 2.73}, "neighbours": {"Au1": "2 Ga at 2.73 Å, 6 Zn (2 at 2.73, 2 at 2.74 and 2 at 2.77 Å) and 6 Au (4 at 3.13, 1 at 3.21 and 1 at 3.23 Å)", "Au2": "7 Zn at 2.71 to 2.75 Å, 1 Ga at 2.75 Å and 6 Au at 3.12 to 3.26 Å", "Zn1": "8 Au (4 at 2.73 and 4 at 2.74 Å), 4 Zn at 3.12 Å and 2 Ga at 3.22 Å", "Zn2": "8 Au (4 at 2.72 and 4 at 2.73 Å) and 6 Zn (2 at 3.12, 2 at 3.15 and 2 at 3.22 Å)", "Zn3": "8 Au (2 at 2.71, 4 at 2.75 and 2 at 2.77 Å), 4 Zn (2 at 3.07 and 2 at 3.22 Å) and 2 Ga at 3.16 Å", "Ga": "8 Au (4 at 2.73 and 4 at 2.75 Å) and 6 Zn (4 at 3.16 and 2 at 3.22 Å)"}, "lowest_mixture_of_other_formulas": [{"formula": "AuZn", "space_group": "P2_13", "share_of_atoms": 0.833, "formation_energy_eV_per_atom": -0.232, "structure_is_by_analogy": true}, {"formula": "AuGa", "space_group": "Pnma", "share_of_atoms": 0.167, "formation_energy_eV_per_atom": -0.219, "structure_is_from": "the Materials Project"}], "energy_above_that_mixture_meV_per_atom": 44}, "structure": {"cell": {"a": 4.422, "b": 13.302, "c": 6.438}, "sites": [["Au", "4k", 0, 0, 0.2509], ["Au", "8n", 0, 0.333, 0.2472], ["Zn", "2b", 0.5, 0, 0], ["Zn", "4i", 0, 0.1659, 0], ["Zn", "4j", 0, 0.1701, 0.5], ["Ga", "2c", 0.5, 0, 0.5]], "relaxed_in": "r²SCAN", "before_relaxation": {"source": "a calculated one from the Alexandria database", "space_group": "C2/m", "cell": {"a": 4.391, "b": 13.234, "c": 6.784, "beta": 91.41}, "sites": [["Au", "4i", 0.4988, 0, 0.7444], ["Au", "8j", 0.0041, 0.1673, 0.2439], ["Zn", "2a", 0, 0, 0], ["Zn", "4g", 0, 0.3363, 0], ["Zn", "4h", 0, 0.328, 0.5], ["Ga", "2c", 0, 0, 0.5]]}}, "notes_on_the_results": {"notes": ["DFT reaches this structure both by itself and after a learned potential has taken the relaxation's first steps. No distortion of lower symmetry was looked for, except any that an order of spins or orbitals brings, so the crystal may be unstable against one.", "The crystal's relaxation began in space group C2/m with 12 atoms in the primitive cell, and ended within 0.03 Å of the higher symmetry of space group Cmmm.", "The AuZn in the mixture lies 10 meV per atom below a measured form, which is in space group Pm-3m (COD 1510322).", "No lower state came from starting with parallel spins."]}, "run_times": {"relaxation_and_ground_state": ["The learned potential PET-MAD, first guess at the structure, which DFT may not use (12 atoms): 15 s on 4 vCPUs (AMD EPYC).", "r²SCAN single point, 6 runs (12 atoms): from 15 s (162 k-points, light settings) to 28 s (162 k-points, spin-polarised, light settings) on 4 vCPUs (Intel Xeon), summing to 2.1 min.", "r²SCAN single point, 3 runs (12 atoms): from 10 s (162 k-points, spin-polarised, light settings) to 17 s (480 k-points) on 16 vCPUs (Intel Xeon), summing to 39 s.", "r²SCAN relaxation, 4 runs (12 atoms): from 9 s (72 k-points, 5 steps) to 73 s (480 k-points, 8 steps) on 16 vCPUs (Intel Xeon), summing to 2.9 min.", "r²SCAN single point with band energies (12 atoms, 216 k-points, bands at 346 k-points): 40 s on 16 vCPUs (Intel Xeon).", "r²SCAN single point with density of states (12 atoms, 108 k-points, 864-point k-mesh for the density of states): 29 s on 16 vCPUs (Intel Xeon).", "r²SCAN+SOC single point with density of states (12 atoms, 108 k-points, 864-point k-mesh for the density of states): 54 s on 16 vCPUs (Intel Xeon).", "Together these used 99 vCPU-minutes."]}}